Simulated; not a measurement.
{"formula": "Cs3As2Cl9", "space_group": "P-3m1", "property": "Seebeck coefficient against doping and temperature", "of": {"carriers": "electrons"}, "method": {"name": "Boltzmann equation at a constant relaxation time, on r²SCAN's bands with spin–orbit coupling and without rVV10", "program": "The DFT code and BoltzTraP2 26.3.1", "known_error": "In our only tests with gaps over 1 eV in r²SCAN, on three oxides and TiCoSb, whose gaps reach 2.2 eV, it fell short of all 14 measured coefficients, typically by a third. Our checks add no k-points between the lines that a note describes, so a value can occasionally be off by several times what they show, above all where many bands cross near an edge, as in a supercell."}, "notes": ["Each mass is that of one parabolic band with as many electrons and the same conductivity or Seebeck coefficient.", "The values without an axis are for grains of all orientations side by side.", "While one sign of carrier conducts, the coefficient depends on how the relaxation time changes with energy, and not on its length. The second set of values has scattering in proportion to the density of states, which in doped crystals missed measurements by more, nearly always falling short, and sometimes had the wrong sign.", "The highest power factor is sought among the dopings of 10¹⁷ to 10²¹ per cm³ that give the coefficient the carriers' own sign, and leave the Fermi level within 0.5 eV of the gap.", "Doping only moves the Fermi level in the static crystal's bands, which is crude at 10²¹ per cm³. Phonon drag and polarons are left out, and whether the crystal can be so doped or so heated isn't calculated.", "The remaining notes are on the crystal's structure and ground state.", "The gap of a halide in r²SCAN+rVV10 is typically 25 to 35% too narrow, by our tests."], "structure": {"cell": {"a": 7.311, "c": 8.918}, "sites": [["Cs", "1a", 0, 0, 0], ["Cs", "2d", "1/3", "2/3", 0.3239], ["As", "2d", "1/3", "2/3", 0.8124], ["Cl", "3e", 0.5, 0, 0], ["Cl", "6i", 0.1782, 0.8218, 0.6697]], "relaxed_in": "r²SCAN+rVV10", "starting_structure": "a calculated one from the Materials Project"}, "values": {"net_doping_per_cm3": [1e+18, 1e+19, 1e+20, 1e+21], "seebeck_coefficient_microvolt_per_K": {"300 K": [-600, -402, -210, -54], "600 K": [-674, -476, -279, -95], "900 K": [-711, -513, -315, -121]}, "seebeck_coefficient_with_scattering_by_density_of_states_microvolt_per_K": {"300 K": [-549, -352, -170, -34], "600 K": [-637, -439, -244, -65], "900 K": [-679, -481, -284, -93]}, "seebeck_coefficient_by_axis_microvolt_per_K": {"a": {"300 K": [-601, -403, -212, -58], "600 K": [-678, -480, -283, -97], "900 K": [-714, -516, -318, -123]}, "c": {"300 K": [-599, -401, -207, -46], "600 K": [-668, -469, -272, -89], "900 K": [-706, -507, -309, -117]}}, "conductivity_over_relaxation_time_1e18_per_ohm_m_s": {"300 K": [0.035, 0.35, 3.3, 24], "600 K": [0.027, 0.27, 2.7, 21], "900 K": [0.022, 0.22, 2.2, 18]}, "conductivity_over_relaxation_time_by_axis_1e18_per_ohm_m_s": {"a": {"300 K": [0.033, 0.33, 3.1, 24], "600 K": [0.027, 0.27, 2.6, 21], "900 K": [0.022, 0.22, 2.1, 18]}, "c": {"300 K": [0.039, 0.38, 3.7, 23], "600 K": [0.029, 0.29, 2.8, 21], "900 K": [0.023, 0.23, 2.2, 18]}}, "fermi_level_above_the_conduction_band_bottom_eV": {"300 K": [-0.12, -0.06, 0.01, 0.14], "600 K": [-0.29, -0.17, -0.05, 0.12], "900 K": [-0.49, -0.31, -0.13, 0.09]}, "conductivity_mass_in_electron_masses": {"300 K": [0.8, 0.81, 0.85, 1.2], "600 K": [1.0, 1.0, 1.1, 1.3], "900 K": [1.3, 1.3, 1.3, 1.6]}, "seebeck_mass_in_electron_masses": {"300 K": [2.3, 2.3, 2.3, 1.8], "600 K": [2.0, 2.0, 2.0, 1.7], "900 K": [1.8, 1.8, 1.8, 1.5]}, "highest_power_factor_over_relaxation_time_1e10_W_per_m_K2_s": {"300 K": 16, "600 K": 27, "900 K": 32}, "doping_at_that_power_factor_per_cm3": {"300 K": 2e+20, "600 K": 3e+20, "900 K": 5e+20}, "seebeck_coefficient_at_that_power_factor_microvolt_per_K": {"300 K": -168, "600 K": -178, "900 K": -185}, "gap_of_these_bands_eV": 2.65}, "ground_state": {"method": "r²SCAN+rVV10", "program": "dft", "energy_above_hull_meV_per_atom": 0, "magnetic_order": "none"}, "notes_on_the_results": {"notes": ["The bands have a gap of 2.65 eV, against a gap of 2.67 eV without spin–orbit coupling.", "Within 0.3 eV of their bottom, the conduction bands have minima at Γ (one valley), at a point near k = (0, 0.23, 0.35) (6 valleys, 0.01 eV higher), at K (2 valleys, 0.10 eV higher) and at A (one valley, 0.21 eV higher). Here k is in the reciprocal axes of the conventional cell. Valleys with a barrier of under 15 meV between them count as one. Where two bands cross, the interpolation can make the crossing look like a valley.", "The sums count the calculated bands' states within 1.2 eV of the band edges, with BoltzTraP2's limit on the Fermi function's argument (fd._FD_XMAX) set to 60. For the second set, our script finds the mean squared velocity at each energy in bins of 0.005 meV, on up to eight randomly shifted k-meshes.", "BoltzTraP2 interpolated the bands from 226 k-points that symmetry leaves distinct, and misses further points near the edges by about 1 meV. The crystal's lattice planes lie up to 8.9 Å apart, so each k-point near a band edge was put on a line of 20 across the zone, at right angles to those planes. As a check, the sums were repeated with lines of half as many, and with a Fourier series that is smoother from one line to the next, each time with other random shifts. That changes the given tables of Seebeck coefficients and conductivities by 1% or less, with a coefficient's size taken as at least 86 μV/K and at most 500.", "The remaining notes are on the crystal's structure and ground state.", "The crystal's relaxation began in space group P321 with 14 atoms in the primitive cell, and ended within 0.03 Å of the higher symmetry of space group P-3m1."]}, "run_times": {"this_property": ["r²SCAN single point, 2 runs (14 atoms): 10 s (36 k-points) and 11 s (5×5×5 k-mesh) on 4 vCPUs (AMD EPYC).", "r²SCAN single point with band energies, 3 runs (14 atoms, 36 k-points): from 10 s (bands at 14 k-points) to 18 s (bands at 24 k-points) on 4 vCPUs (AMD EPYC), summing to 38 s.", "r²SCAN+SOC single point with band energies, 2 runs (14 atoms, 36 k-points): 16 s (bands at 19 k-points) and 47 s (bands at 76 k-points) on 16 vCPUs (Intel Xeon).", "r²SCAN+SOC single point with band energies (14 atoms, 36 k-points, bands at 165 k-points): 1.9 min on 16 vCPUs (Intel Xeon).", "BoltzTraP2, band interpolation and Boltzmann transport, 3 runs (14 atoms, 5 bands): from 5 s (116 irreducible k-points) to 7 s (226 irreducible k-points) on 4 vCPUs (AMD EPYC), summing to 18 s.", "BoltzTraP2, band interpolation and search for valleys (14 atoms, 5 bands, 67 irreducible k-points): 2 s on 4 vCPUs (AMD EPYC).", "Together these used 52 vCPU-minutes."]}}